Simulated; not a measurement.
{"formula": "HfRu2Zn", "space_group": "P4/mmm", "property": "orbital make-up of the electronic states", "method": {"name": "r²SCAN, with Löwdin's projections of the states", "program": "our DFT code", "known_error": "In our tests on 61 crystals, our DFT code and VASP agreed within 0.05 eV on a centre and 1 point on a share nine times in ten, but another choice of orbitals often changes a share by 10 to 60% of itself, and typically moves a centre by 0.1 eV, or by 0.3 for an early metal's d and 0.7 for a metal's p."}, "notes": ["Our DFT code projects the states on free atoms' orbitals, made orthogonal by Löwdin's method, and our own script averages over energy, so counts and shares are approximate.", "A shell's centre is the mean energy of the middle 80% of its filled states, over all its element's atoms, and its marks are the means around their 10% and 90% points. Its count includes its share of the bonds, so a formally empty shell has one too.", "In our tests against measurement (in arXiv:1505.05245 and arXiv:2007.11150), r²SCAN put the d states of Zn and Cd 1.6 to 3.2 eV too high.", "Energies are from the Fermi level, and states are counted down to −12 eV, or −17 for Hf 5d and Zn 3d. A shell may have gaps between its marks, so its centre is a mean and needn't be a level. Weight in a distant band can pull a mark far out, and the centre too.", "Densities of states are of both spins, and are converged to about 5%, except beside narrow peaks and in dips. Those at the Fermi level are averaged over about 0.1 eV, so beside a steep edge they take in its tail.", "The rest of the states lies in shells that aren't named, such as most elements' outer s, or in no orbital, as between the atoms. Most metals' empty p shells aren't projected on, so their neighbours' counts and shares take in part of that weight.", "These states are calculated without spin–orbit coupling, which would split Hf 5d."], "structure": {"cell": {"a": 3.188, "c": 5.953}, "sites": [["Hf", "1a", 0, 0, 0], ["Ru", "2h", 0.5, 0.5, 0.2675], ["Zn", "1b", 0, 0, 0.5]], "relaxed_in": "r²SCAN", "starting_structure": "a calculated one from the Alexandria database"}, "values": {"filled_shells": {"Hf 5d": {"electrons_per_atom": 2.9, "centre_eV": -2.45, "lower_mark_eV": -4.4, "upper_mark_eV": -0.8}, "Ru 4d": {"electrons_per_atom": 7.6, "centre_eV": -1.94, "lower_mark_eV": -4.1, "upper_mark_eV": -0.4}, "Zn 3d": {"electrons_per_atom": 9.9, "centre_eV": -6.85, "lower_mark_eV": -7.0, "upper_mark_eV": -6.2}}, "states_at_the_fermi_level_per_eV_per_atom": 0.84, "mean_states_per_eV_per_atom_in_ranges_from_the_fermi_level": {"−1.5 to 0 eV": 1.19, "−0.3 to 0 eV": 1.02, "0 to 0.3 eV": 0.62, "0 to 1.5 eV": 0.33}, "shares_at_the_fermi_level_percent": {"Ru 4d": 78, "Hf 5d": 8, "Zn 3d": 1, "the rest": 13}, "states_at_the_fermi_level_per_eV_per_atom_of_its_element": {"Hf 5d": 0.26, "Ru 4d": 1.3, "Zn 3d": 0.04}}, "ground_state": {"method": "r²SCAN", "program": "our DFT code", "energy_above_hull_meV_per_atom": 88, "magnetic_order": "none"}, "notes_on_the_results": {"notes": ["Within 1.5 eV of the Fermi level the density of states, per eV and atom and averaged over about 0.1 eV, is highest (1.74) at −0.45 eV. Within 1.5 eV of the Fermi level it is lowest (0.15) at +1.15 eV."]}, "run_times": {"this_property": ["Our DFT code, r²SCAN single point with density of states (4 atoms, 726 k-points, 4,851-point k-mesh for the density of states): 22 s on 4 vCPUs (AMD EPYC)."]}}